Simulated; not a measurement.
{"material": "amorphous Zr₀.₈Y₀.₂O₁.₆₃N₀.₁₈ on GaN", "family": "amorphous insulators on GaN and silicon carbide", "design": {"channel": "GaN", "host": "Zr", "guest": "Y", "share": 0.2, "nitrogen": 0.1}, "what": "one periodic stack of amorphous Zr₀.₈Y₀.₂O₁.₆₃N₀.₁₈ and GaN(0001), with two interfaces", "formula": "Ga120Y8Zr32H18N128O73", "method": "Quenched from the melt with the learned potential PET-MAD, and partly relaxed in r²SCAN with the channel's inner planes held. The barriers use this stack's line-up, HSE06 edges for the channel, and dielectric-dependent PBE0 edges for the vibrating glass. The channel is two mirrored halves, whose backs are capped with hydrogen and face each other across a gap.", "check_against_measurements": {"summary": "Barriers for holes were compared with 18 photoemission values from three groups, mostly of simple oxides on GaN. A change of insulator within one group's values was 0.63 eV off, against 1.03 eV for predicting no change, but among the metal oxides alone it was hardly better than predicting no change. Barriers for electrons failed the same check (1.6 eV off, no better than no change), and oxynitrides, the interface's own dipole and the other properties are unchecked.", "properties": {"barrier for holes": {"bar": "missed, with an error in a change of 0.63 eV, where 0.5 was allowed and predicting no change gives 1.03", "least_change_taken_as_resolved": "0.65 eV"}}, "failed": {"barrier for electrons": "an error in a change of 1.63 eV, against a bar of 0.50 and 1.60 for predicting no change"}}, "known_limit": "Against 12 measured cases on GaN and SiC, ten of this method's conduction edges were within about 0.8 eV, as often high as low. MgO's was about 3 eV too low, and that of an oxide of Al and Ti 1.5 eV too high. So a change in the barrier for electrons between insulators was no better than predicting none.", "caveats": ["By our own rule, a cell is partly crystallised if its cations' strongest Bragg peak is over half a perfect crystal's. Glassy ones have 0.15 to 0.4 of it, and some lie between.", "The hybrid's gaps of these glasses can miss those of real films by about 2 eV either way. Silica's is 9.9 eV against a measured 8.9 (Afanas'ev and Stesmans, 2000), and MgO's barriers on GaN are 2.3 eV for holes and 0.1 for electrons, against a measured 1.2 and 2.8 (Supardan and colleagues, 2019)."], "against_photoemission": "This very pair wasn't compared. In the check's ZrO₂ on GaN, the insulator's conduction edge over the channel's valence edge is 0.32 eV below one group's measured value, and the barrier for holes is 0.75 eV above one group's measured value. Nitrogen moves the valence edge, and this design may miss by another amount.", "quench_ps": 13.8, "partly_crystallised": false, "strongest_bragg_peak_of_the_cations": 0.252, "barriers_ev": {"electrons": 0.99, "holes": 0.623}, "r2scan_gap_at_one_k_point_ev": 2.338, "largest_force_left_ev_angstrom": 0.203, "structure_from_learned_potential": {"lattice_angstrom": [[9.567, 5.524, 0.0], [-9.567, 5.524, 0.0], [0.0, 0.0, 45.36]], "sites_fractional": [["Ga", 0.0049, 0.5029, 0.6184], ["Ga", 0.1704, 0.8338, 0.6184], ["Ga", 0.0041, 0.0031, 0.6201], ["Ga", 0.1774, 0.3378, 0.6159], ["Ga", 0.3368, 0.6674, 0.6191], ["Ga", 0.3351, 0.1661, 0.6174], ["Ga", 0.5021, 0.5011, 0.6184], ["Ga", 0.6702, 0.8338, 0.6204], ["Ga", 0.5044, 0.0001, 0.6189], ["Ga", 0.6733, 0.3311, 0.6185], ["Ga", 0.8357, 0.6654, 0.6189], ["Ga", 0.8437, 0.1713, 0.6165], ["N", 0.1705, 0.6692, 0.6043], ["N", 0.3373, 0.9997, 0.6045], ["N", 0.1687, 0.1642, 0.6035], ["N", 0.3411, 0.5057, 0.6032], ["N", 0.5043, 0.8341, 0.6053], ["N", 0.5054, 0.3338, 0.6052], ["N", 0.6707, 0.6673, 0.605], ["N", 0.8368, 0.9988, 0.605], ["N", 0.6712, 0.1647, 0.6042], ["N", 0.8365, 0.5008, 0.6044], ["N", 0.0018, 0.8342, 0.6057], ["N", 0.0092, 0.3399, 0.6036], ["Ga", 0.1673, 0.667, 0.5614], ["Ga", 0.3339, 0.9997, 0.5613], ["Ga", 0.1663, 0.1655, 0.5609], ["Ga", 0.3347, 0.5014, 0.5608], ["Ga", 0.5008, 0.8334, 0.5619], ["Ga", 0.501, 0.3337, 0.5616], ["Ga", 0.6672, 0.667, 0.5618], ["Ga", 0.8336, 0.9989, 0.5617], ["Ga", 0.6668, 0.1662, 0.5612], ["Ga", 0.8338, 0.5003, 0.5614], ["Ga", 0.0001, 0.8336, 0.5619], ["Ga", 0.0013, 0.3348, 0.5608], ["N", 0.0, 0.5, 0.5472], ["N", 0.1667, 0.8333, 0.5472], ["N", 0.0, 0.0, 0.5472], ["N", 0.1667, 0.3333, 0.5472], ["N", 0.3333, 0.6667, 0.5472], ["N", 0.3333, 0.1667, 0.5472], ["N", 0.5, 0.5, 0.5472], ["N", 0.6667, 0.8333, 0.5472], ["N", 0.5, 0.0, 0.5472], ["N", 0.6667, 0.3333, 0.5472], ["N", 0.8333, 0.6667, 0.5472], ["N", 0.8333, 0.1667, 0.5472], ["Ga", 0.0, 0.5, 0.504], ["Ga", 0.1667, 0.8333, 0.504], ["Ga", 0.0, 0.0, 0.504], ["Ga", 0.1667, 0.3333, 0.504], ["Ga", 0.3333, 0.6667, 0.504], ["Ga", 0.3333, 0.1667, 0.504], ["Ga", 0.5, 0.5, 0.504], ["Ga", 0.6667, 0.8333, 0.504], ["Ga", 0.5, 0.0, 0.504], ["Ga", 0.6667, 0.3333, 0.504], ["Ga", 0.8333, 0.6667, 0.504], ["Ga", 0.8333, 0.1667, 0.504], ["N", 0.1667, 0.6667, 0.4899], ["N", 0.3333, 1.0, 0.4899], ["N", 0.1667, 0.1667, 0.4899], ["N", 0.3333, 0.5, 0.4899], ["N", 0.5, 0.8333, 0.4899], ["N", 0.5, 0.3333, 0.4899], ["N", 0.6667, 0.6667, 0.4899], ["N", 0.8333, 1.0, 0.4899], ["N", 0.6667, 0.1667, 0.4899], ["N", 0.8333, 0.5, 0.4899], ["N", 0.0, 0.8333, 0.4899], ["N", 1.0, 0.3333, 0.4899], ["Ga", 0.1667, 0.6667, 0.4468], ["Ga", 0.3333, 1.0, 0.4468], ["Ga", 0.1667, 0.1667, 0.4468], ["Ga", 0.3333, 0.5, 0.4468], ["Ga", 0.5, 0.8333, 0.4468], ["Ga", 0.5, 0.3333, 0.4468], ["Ga", 0.6667, 0.6667, 0.4468], ["Ga", 0.8333, 1.0, 0.4468], ["Ga", 0.6667, 0.1667, 0.4468], ["Ga", 0.8333, 0.5, 0.4468], ["Ga", 0.0, 0.8333, 0.4468], ["Ga", 1.0, 0.3333, 0.4468], ["N", 0.0, 0.5, 0.4327], ["N", 0.1667, 0.8333, 0.4327], ["N", 0.0, 0.0, 0.4327], ["N", 0.1667, 0.3333, 0.4327], ["N", 0.3333, 0.6667, 0.4327], ["N", 0.3333, 0.1667, 0.4327], ["N", 0.5, 0.5, 0.4327], ["N", 0.6667, 0.8333, 0.4327], ["N", 0.5, 0.0, 0.4327], ["N", 0.6667, 0.3333, 0.4327], ["N", 0.8333, 0.6667, 0.4327], ["N", 0.8333, 0.1667, 0.4327], ["Ga", 0.0, 0.5, 0.3895], ["Ga", 0.1667, 0.8333, 0.3895], ["Ga", 0.0, 0.0, 0.3895], ["Ga", 0.1667, 0.3333, 0.3895], ["Ga", 0.3333, 0.6667, 0.3895], ["Ga", 0.3333, 0.1667, 0.3895], ["Ga", 0.5, 0.5, 0.3895], ["Ga", 0.6667, 0.8333, 0.3895], ["Ga", 0.5, 0.0, 0.3895], ["Ga", 0.6667, 0.3333, 0.3895], ["Ga", 0.8333, 0.6667, 0.3895], ["Ga", 0.8333, 0.1667, 0.3895], ["N", 0.1667, 0.6667, 0.3754], ["N", 0.3333, 1.0, 0.3754], ["N", 0.1667, 0.1667, 0.3754], ["N", 0.3333, 0.5, 0.3754], ["N", 0.5, 0.8333, 0.3754], ["N", 0.5, 0.3333, 0.3754], ["N", 0.6667, 0.6667, 0.3754], ["N", 0.8333, 1.0, 0.3754], ["N", 0.6667, 0.1667, 0.3754], ["N", 0.8333, 0.5, 0.3754], ["N", 0.0, 0.8333, 0.3754], ["N", 1.0, 0.3333, 0.3754], ["H", 0.3333, 1.0, 0.3529], ["H", 0.1667, 0.1667, 0.3529], ["H", 0.3333, 0.5, 0.3529], ["H", 0.5, 0.8333, 0.3529], ["H", 0.6667, 0.6667, 0.3529], ["H", 0.6667, 0.1667, 0.3529], ["H", 0.8333, 0.5, 0.3529], ["H", 0.0, 0.8333, 0.3529], ["H", 1.0, 0.3333, 0.3529], ["Ga", 0.9981, 0.4943, 0.0023], ["Ga", 0.1644, 0.8296, 0.0009], ["Ga", 0.998, 0.9996, 0.0013], ["Ga", 0.1626, 0.3297, 0.9995], ["Ga", 0.3278, 0.6585, 0.9981], ["Ga", 0.3273, 0.1617, 0.0014], ["Ga", 0.4955, 0.4969, 0.9993], ["Ga", 0.6649, 0.8296, 0.0081], ["Ga", 0.4966, 0.003, 0.0], ["Ga", 0.6644, 0.336, 0.9969], ["Ga", 0.8335, 0.667, 0.9987], ["Ga", 0.8311, 0.1654, 0.9978], ["N", 0.1666, 0.664, 0.0143], ["N", 0.3291, 0.9943, 0.0152], ["N", 0.1628, 0.165, 0.0149], ["N", 0.3299, 0.4968, 0.014], ["N", 0.4956, 0.8302, 0.0123], ["N", 0.4976, 0.332, 0.0136], ["N", 0.665, 0.6625, 0.0144], ["N", 0.8301, 0.9991, 0.0147], ["N", 0.6658, 0.1687, 0.0133], ["N", 0.8311, 0.5002, 0.0134], ["N", 0.9983, 0.8322, 0.0142], ["N", 0.9964, 0.3265, 0.0148], ["Ga", 0.1669, 0.6664, 0.0573], ["Ga", 0.3326, 0.9992, 0.0577], ["Ga", 0.1667, 0.1672, 0.0575], ["Ga", 0.3326, 0.4993, 0.0569], ["Ga", 0.4971, 0.8329, 0.0575], ["Ga", 0.5005, 0.3332, 0.0567], ["Ga", 0.6667, 0.6639, 0.058], ["Ga", 0.8349, 0.0024, 0.0582], ["Ga", 0.6673, 0.168, 0.0564], ["Ga", 0.8323, 0.4994, 0.0567], ["Ga", 0.9998, 0.8329, 0.0572], ["Ga", 0.9998, 0.332, 0.0573], ["N", 0.0, 0.5, 0.0714], ["N", 0.1667, 0.8333, 0.0714], ["N", 0.0, 0.0, 0.0714], ["N", 0.1667, 0.3333, 0.0714], ["N", 0.3333, 0.6667, 0.0714], ["N", 0.3333, 0.1667, 0.0714], ["N", 0.5, 0.5, 0.0714], ["N", 0.6667, 0.8333, 0.0714], ["N", 0.5, 0.0, 0.0714], ["N", 0.6667, 0.3333, 0.0714], ["N", 0.8333, 0.6667, 0.0714], ["N", 0.8333, 0.1667, 0.0714], ["Ga", 0.0, 0.5, 0.1145], ["Ga", 0.1667, 0.8333, 0.1145], ["Ga", 0.0, 0.0, 0.1145], ["Ga", 0.1667, 0.3333, 0.1145], ["Ga", 0.3333, 0.6667, 0.1145], ["Ga", 0.3333, 0.1667, 0.1145], ["Ga", 0.5, 0.5, 0.1145], ["Ga", 0.6667, 0.8333, 0.1145], ["Ga", 0.5, 0.0, 0.1145], ["Ga", 0.6667, 0.3333, 0.1145], ["Ga", 0.8333, 0.6667, 0.1145], ["Ga", 0.8333, 0.1667, 0.1145], ["N", 0.1667, 0.6667, 0.1286], ["N", 0.3333, 1.0, 0.1286], ["N", 0.1667, 0.1667, 0.1286], ["N", 0.3333, 0.5, 0.1286], ["N", 0.5, 0.8333, 0.1286], ["N", 0.5, 0.3333, 0.1286], ["N", 0.6667, 0.6667, 0.1286], ["N", 0.8333, 1.0, 0.1286], ["N", 0.6667, 0.1667, 0.1286], ["N", 0.8333, 0.5, 0.1286], ["N", 0.0, 0.8333, 0.1286], ["N", 1.0, 0.3333, 0.1286], ["Ga", 0.1667, 0.6667, 0.1718], ["Ga", 0.3333, 1.0, 0.1718], ["Ga", 0.1667, 0.1667, 0.1718], ["Ga", 0.3333, 0.5, 0.1718], ["Ga", 0.5, 0.8333, 0.1718], ["Ga", 0.5, 0.3333, 0.1718], ["Ga", 0.6667, 0.6667, 0.1718], ["Ga", 0.8333, 1.0, 0.1718], ["Ga", 0.6667, 0.1667, 0.1718], ["Ga", 0.8333, 0.5, 0.1718], ["Ga", 0.0, 0.8333, 0.1718], ["Ga", 1.0, 0.3333, 0.1718], ["N", 0.0, 0.5, 0.1859], ["N", 0.1667, 0.8333, 0.1859], ["N", 0.0, 0.0, 0.1859], ["N", 0.1667, 0.3333, 0.1859], ["N", 0.3333, 0.6667, 0.1859], ["N", 0.3333, 0.1667, 0.1859], ["N", 0.5, 0.5, 0.1859], ["N", 0.6667, 0.8333, 0.1859], ["N", 0.5, 0.0, 0.1859], ["N", 0.6667, 0.3333, 0.1859], ["N", 0.8333, 0.6667, 0.1859], ["N", 0.8333, 0.1667, 0.1859], ["Ga", 0.0, 0.5, 0.229], ["Ga", 0.1667, 0.8333, 0.229], ["Ga", 0.0, 0.0, 0.229], ["Ga", 0.1667, 0.3333, 0.229], ["Ga", 0.3333, 0.6667, 0.229], ["Ga", 0.3333, 0.1667, 0.229], ["Ga", 0.5, 0.5, 0.229], ["Ga", 0.6667, 0.8333, 0.229], ["Ga", 0.5, 0.0, 0.229], ["Ga", 0.6667, 0.3333, 0.229], ["Ga", 0.8333, 0.6667, 0.229], ["Ga", 0.8333, 0.1667, 0.229], ["N", 0.1667, 0.6667, 0.2431], ["N", 0.3333, 1.0, 0.2431], ["N", 0.1667, 0.1667, 0.2431], ["N", 0.3333, 0.5, 0.2431], ["N", 0.5, 0.8333, 0.2431], ["N", 0.5, 0.3333, 0.2431], ["N", 0.6667, 0.6667, 0.2431], ["N", 0.8333, 1.0, 0.2431], ["N", 0.6667, 0.1667, 0.2431], ["N", 0.8333, 0.5, 0.2431], ["N", 0.0, 0.8333, 0.2431], ["N", 1.0, 0.3333, 0.2431], ["H", 0.3333, 1.0, 0.2656], ["H", 0.1667, 0.1667, 0.2656], ["H", 0.3333, 0.5, 0.2656], ["H", 0.5, 0.8333, 0.2656], ["H", 0.6667, 0.6667, 0.2656], ["H", 0.6667, 0.1667, 0.2656], ["H", 0.8333, 0.5, 0.2656], ["H", 0.0, 0.8333, 0.2656], ["H", 1.0, 0.3333, 0.2656], ["Zr", 0.6105, 0.321, 0.7388], ["Zr", 0.8404, 0.7418, 0.7557], ["Zr", 0.3081, 0.6686, 0.8026], ["O", 0.317, 0.1303, 0.9622], ["O", 0.894, 0.2205, 0.8356], ["Zr", 0.8158, 0.0758, 0.7505], ["Zr", 0.2763, 0.1924, 0.8857], ["O", 0.9306, 0.2834, 0.8988], ["Zr", 0.0177, 0.8526, 0.6856], ["O", 0.8906, 0.7077, 0.8406], ["O", 0.4362, 0.3569, 0.7448], ["O", 0.4705, 0.8419, 0.826], ["O", 0.7183, 0.4993, 0.8757], ["N", 0.1162, 0.5834, 0.7801], ["Zr", 0.7704, 0.2623, 0.8068], ["O", 0.0707, 0.0268, 0.9087], ["O", 0.9321, 0.9777, 0.8192], ["O", 0.3294, 0.8335, 0.7107], ["O", 0.6852, 0.0229, 0.7911], ["O", 0.7767, 0.3267, 0.7167], ["O", 0.135, 0.7966, 0.9598], ["Zr", 0.1879, 0.8055, 0.746], ["O", 0.1461, 0.0074, 0.8573], ["O", 0.3011, 0.4712, 0.7855], ["O", 0.8805, 0.1849, 0.6562], ["O", 0.8042, 0.9015, 0.7649], ["O", 0.7973, 0.4547, 0.8121], ["O", 0.4966, 0.5224, 0.9594], ["O", 0.4964, 0.8846, 0.8893], ["O", 0.843, 0.7758, 0.712], ["O", 0.2186, 0.5596, 0.9033], ["Zr", 0.409, 0.3221, 0.6873], ["Zr", 0.6538, 0.664, 0.6862], ["O", 0.371, 0.8338, 0.7698], ["Zr", 0.0538, 0.2213, 0.682], ["O", 0.0093, 0.5188, 0.8528], ["Zr", 0.0073, 0.852, 0.936], ["Zr", 0.0087, 0.6281, 0.8094], ["O", 0.1661, 0.3211, 0.9585], ["Zr", 0.3524, 0.4029, 0.8259], ["O", 0.7164, 0.6846, 0.7946], ["Zr", 0.4894, 0.7152, 0.8687], ["O", 0.0043, 0.5243, 0.6592], ["O", 0.2114, 0.3295, 0.6549], ["O", 0.3617, 0.0749, 0.8998], ["Y", 0.2423, 0.1467, 0.749], ["N", 0.5611, 0.6601, 0.7259], ["Y", 0.6324, 0.9714, 0.9327], ["O", 0.3067, 0.6382, 0.9571], ["O", 0.4953, 0.0116, 0.9594], ["O", 0.6239, 0.9862, 0.7276], ["Y", 0.9142, 0.9162, 0.8697], ["O", 0.2156, 0.1749, 0.8023], ["O", 0.0272, 0.6552, 0.7119], ["Y", 0.3144, 0.9053, 0.8691], ["Y", 0.1217, 0.4133, 0.7508], ["Y", 0.7318, 0.102, 0.8701], ["N", 0.4564, 0.1753, 0.7117], ["Zr", 0.025, 0.1736, 0.8066], ["O", 0.3028, 0.567, 0.8446], ["Zr", 0.3267, 0.4633, 0.93], ["O", 0.715, 0.3246, 0.6582], ["O", 0.0763, 0.4005, 0.7025], ["N", 0.1816, 0.3045, 0.9011], ["O", 0.433, 0.3343, 0.9176], ["O", 0.222, 0.2475, 0.7082], ["Y", 0.7072, 0.1352, 0.6861], ["Zr", 0.6782, 0.8464, 0.8077], ["Zr", 0.9392, 0.6239, 0.8782], ["O", 0.3477, 0.1624, 0.6584], ["O", 0.0178, 0.7843, 0.7782], ["Zr", 0.1375, 0.6346, 0.935], ["O", 0.8319, 0.6921, 0.9582], ["Zr", 0.1648, 0.9651, 0.8146], ["N", 0.1582, 0.944, 0.7189], ["O", 0.5081, 0.0111, 0.6603], ["O", 0.9268, 0.5216, 0.9154], ["Zr", 0.6815, 0.5338, 0.8332], ["O", 0.868, 0.7492, 0.9024], ["N", 0.6643, 0.3489, 0.9544], ["O", 0.0043, 0.4762, 0.962], ["O", 0.637, 0.4586, 0.6994], ["O", 0.4132, 0.3243, 0.857], ["N", 0.8356, 0.1586, 0.9562], ["O", 0.9857, 0.9963, 0.9606], ["O", 0.8207, 0.0086, 0.9038], ["Zr", 0.8324, 0.4842, 0.6853], ["O", 0.2834, 0.9952, 0.775], ["Zr", 0.5245, 0.5417, 0.7661], ["O", 0.5032, 0.5003, 0.6596], ["Zr", 0.4741, 0.7823, 0.7353], ["O", 0.5101, 0.6215, 0.9041], ["O", 0.1722, 0.8481, 0.66], ["Zr", 0.8233, 0.3227, 0.9351], ["O", 0.6991, 0.8785, 0.8531], ["O", 0.7148, 0.5321, 0.7541], ["O", 0.8385, 0.661, 0.6616], ["O", 0.912, 0.2639, 0.7766], ["O", 0.6531, 0.1586, 0.9115], ["Y", 0.6575, 0.539, 0.9251], ["Zr", 0.0981, 0.4033, 0.8719], ["O", 0.8841, 0.1196, 0.7104], ["Zr", 0.4742, 0.1764, 0.9364], ["O", 0.1478, 0.2959, 0.8412], ["Zr", 0.1778, 0.6084, 0.6894], ["O", 0.3659, 0.0495, 0.8297], ["O", 0.6031, 0.2025, 0.7758], ["O", 0.1271, 0.7705, 0.9011], ["O", 0.0179, 0.0114, 0.6622], ["O", 0.052, 0.1665, 0.7606], ["O", 0.551, 0.6155, 0.8387], ["O", 0.6687, 0.8153, 0.6608], ["N", 0.1875, 0.7807, 0.8268], ["O", 0.2775, 0.6075, 0.7295], ["Zr", 0.4717, 0.0135, 0.7992], ["O", 0.6217, 0.1417, 0.8346], ["Zr", 0.3513, 0.0034, 0.6861], ["Zr", 0.005, 0.1588, 0.9286], ["O", 0.5057, 0.7181, 0.7798], ["O", 0.3148, 0.6558, 0.6589], ["O", 0.5199, 0.4186, 0.8027]]}, "structure_after_r2scan": {"lattice_angstrom": [[9.567, 5.524, 0.0], [-9.567, 5.524, 0.0], [0.0, 0.0, 45.36]], "sites_fractional": [["Ga", 0.0028, 0.5029, 0.6187], ["Ga", 0.1681, 0.8336, 0.6185], ["Ga", 0.0026, 0.0033, 0.6202], ["Ga", 0.1728, 0.3378, 0.6157], ["Ga", 0.3348, 0.6668, 0.6195], ["Ga", 0.3343, 0.1674, 0.6176], ["Ga", 0.4996, 0.5, 0.6183], ["Ga", 0.6681, 0.8334, 0.6199], ["Ga", 0.5025, 0.9998, 0.6187], ["Ga", 0.6723, 0.3315, 0.6185], ["Ga", 0.8338, 0.6658, 0.6187], ["Ga", 0.8408, 0.1699, 0.6171], ["N", 0.1689, 0.669, 0.6045], ["N", 0.3353, 0.0001, 0.6046], ["N", 0.1677, 0.1652, 0.6037], ["N", 0.3388, 0.5052, 0.6033], ["N", 0.5018, 0.8335, 0.6052], ["N", 0.5045, 0.3337, 0.6051], ["N", 0.6683, 0.6664, 0.6048], ["N", 0.8356, 0.9987, 0.6048], ["N", 0.6697, 0.1647, 0.6042], ["N", 0.8355, 0.5013, 0.6043], ["N", 0.0006, 0.8349, 0.6056], ["N", 0.0047, 0.3391, 0.6035], ["Ga", 0.1671, 0.6669, 0.5616], ["Ga", 0.3337, 0.9998, 0.5615], ["Ga", 0.1662, 0.1656, 0.5611], ["Ga", 0.3346, 0.5016, 0.5609], ["Ga", 0.5002, 0.8331, 0.562], ["Ga", 0.5009, 0.3337, 0.5617], ["Ga", 0.6669, 0.6668, 0.5618], ["Ga", 0.8336, 0.9992, 0.5618], ["Ga", 0.6668, 0.1662, 0.5613], ["Ga", 0.8338, 0.5004, 0.5614], ["Ga", 1.0, 0.8338, 0.562], ["Ga", 0.0005, 0.3346, 0.5609], ["N", 0.0, 0.5, 0.5472], ["N", 0.1667, 0.8333, 0.5472], ["N", 0.0, 0.0, 0.5472], ["N", 0.1667, 0.3333, 0.5472], ["N", 0.3333, 0.6667, 0.5472], ["N", 0.3333, 0.1667, 0.5472], ["N", 0.5, 0.5, 0.5472], ["N", 0.6667, 0.8333, 0.5472], ["N", 0.5, 0.0, 0.5472], ["N", 0.6667, 0.3333, 0.5472], ["N", 0.8333, 0.6667, 0.5472], ["N", 0.8333, 0.1667, 0.5472], ["Ga", 0.0, 0.5, 0.504], ["Ga", 0.1667, 0.8333, 0.504], ["Ga", 0.0, 0.0, 0.504], ["Ga", 0.1667, 0.3333, 0.504], ["Ga", 0.3333, 0.6667, 0.504], ["Ga", 0.3333, 0.1667, 0.504], ["Ga", 0.5, 0.5, 0.504], ["Ga", 0.6667, 0.8333, 0.504], ["Ga", 0.5, 0.0, 0.504], ["Ga", 0.6667, 0.3333, 0.504], ["Ga", 0.8333, 0.6667, 0.504], ["Ga", 0.8333, 0.1667, 0.504], ["N", 0.1667, 0.6667, 0.4899], ["N", 0.3333, 1.0, 0.4899], ["N", 0.1667, 0.1667, 0.4899], ["N", 0.3333, 0.5, 0.4899], ["N", 0.5, 0.8333, 0.4899], ["N", 0.5, 0.3333, 0.4899], ["N", 0.6667, 0.6667, 0.4899], ["N", 0.8333, 1.0, 0.4899], ["N", 0.6667, 0.1667, 0.4899], ["N", 0.8333, 0.5, 0.4899], ["N", 0.0, 0.8333, 0.4899], ["N", 1.0, 0.3333, 0.4899], ["Ga", 0.1667, 0.6667, 0.4468], ["Ga", 0.3333, 1.0, 0.4468], ["Ga", 0.1667, 0.1667, 0.4468], ["Ga", 0.3333, 0.5, 0.4468], ["Ga", 0.5, 0.8333, 0.4468], ["Ga", 0.5, 0.3333, 0.4468], ["Ga", 0.6667, 0.6667, 0.4468], ["Ga", 0.8333, 1.0, 0.4468], ["Ga", 0.6667, 0.1667, 0.4468], ["Ga", 0.8333, 0.5, 0.4468], ["Ga", 0.0, 0.8333, 0.4468], ["Ga", 1.0, 0.3333, 0.4468], ["N", 0.0, 0.5, 0.4327], ["N", 0.1667, 0.8333, 0.4327], ["N", 0.0, 0.0, 0.4327], ["N", 0.1667, 0.3333, 0.4327], ["N", 0.3333, 0.6667, 0.4327], ["N", 0.3333, 0.1667, 0.4327], ["N", 0.5, 0.5, 0.4327], ["N", 0.6667, 0.8333, 0.4327], ["N", 0.5, 0.0, 0.4327], ["N", 0.6667, 0.3333, 0.4327], ["N", 0.8333, 0.6667, 0.4327], ["N", 0.8333, 0.1667, 0.4327], ["Ga", 0.0, 0.5, 0.3895], ["Ga", 0.1667, 0.8333, 0.3895], ["Ga", 0.0, 0.0, 0.3895], ["Ga", 0.1667, 0.3333, 0.3895], ["Ga", 0.3333, 0.6667, 0.3895], ["Ga", 0.3333, 0.1667, 0.3895], ["Ga", 0.5, 0.5, 0.3895], ["Ga", 0.6667, 0.8333, 0.3895], ["Ga", 0.5, 0.0, 0.3895], ["Ga", 0.6667, 0.3333, 0.3895], ["Ga", 0.8333, 0.6667, 0.3895], ["Ga", 0.8333, 0.1667, 0.3895], ["N", 0.1667, 0.6667, 0.3754], ["N", 0.3333, 1.0, 0.3754], ["N", 0.1667, 0.1667, 0.3754], ["N", 0.3333, 0.5, 0.3754], ["N", 0.5, 0.8333, 0.3754], ["N", 0.5, 0.3333, 0.3754], ["N", 0.6667, 0.6667, 0.3754], ["N", 0.8333, 1.0, 0.3754], ["N", 0.6667, 0.1667, 0.3754], ["N", 0.8333, 0.5, 0.3754], ["N", 0.0, 0.8333, 0.3754], ["N", 1.0, 0.3333, 0.3754], ["H", 0.3333, 1.0, 0.3529], ["H", 0.1667, 0.1667, 0.3529], ["H", 0.3333, 0.5, 0.3529], ["H", 0.5, 0.8333, 0.3529], ["H", 0.6667, 0.6667, 0.3529], ["H", 0.6667, 0.1667, 0.3529], ["H", 0.8333, 0.5, 0.3529], ["H", 0.0, 0.8333, 0.3529], ["H", 1.0, 0.3333, 0.3529], ["Ga", 0.9976, 0.4959, 0.0018], ["Ga", 0.1643, 0.831, 0.0011], ["Ga", 0.9975, 0.0016, 0.0011], ["Ga", 0.1629, 0.3311, 0.999], ["Ga", 0.3268, 0.6592, 0.9978], ["Ga", 0.3276, 0.1628, 0.0007], ["Ga", 0.4953, 0.4992, 0.9989], ["Ga", 0.6651, 0.8307, 0.0084], ["Ga", 0.4966, 0.0052, 0.9996], ["Ga", 0.6644, 0.3381, 0.9962], ["Ga", 0.8341, 0.6692, 0.9986], ["Ga", 0.8314, 0.1686, 0.9973], ["N", 0.1662, 0.6649, 0.0144], ["N", 0.3295, 0.9961, 0.0151], ["N", 0.1635, 0.1667, 0.0146], ["N", 0.3296, 0.4981, 0.0139], ["N", 0.4955, 0.8315, 0.0121], ["N", 0.4973, 0.3336, 0.0132], ["N", 0.6651, 0.6635, 0.0145], ["N", 0.8299, 0.0012, 0.0146], ["N", 0.6657, 0.1708, 0.0131], ["N", 0.8311, 0.5017, 0.0134], ["N", 0.9985, 0.8346, 0.0144], ["N", 0.9975, 0.329, 0.0146], ["Ga", 0.1667, 0.6664, 0.0572], ["Ga", 0.3327, 0.9996, 0.0575], ["Ga", 0.167, 0.1676, 0.0572], ["Ga", 0.3325, 0.4993, 0.0567], ["Ga", 0.4967, 0.8331, 0.0573], ["Ga", 0.5004, 0.3333, 0.0563], ["Ga", 0.6667, 0.6637, 0.0579], ["Ga", 0.8351, 0.003, 0.058], ["Ga", 0.6674, 0.1685, 0.0561], ["Ga", 0.8322, 0.4996, 0.0565], ["Ga", 0.9998, 0.8332, 0.0571], ["Ga", 1.0, 0.3323, 0.057], ["N", 0.0, 0.5, 0.0714], ["N", 0.1667, 0.8333, 0.0714], ["N", 0.0, 0.0, 0.0714], ["N", 0.1667, 0.3333, 0.0714], ["N", 0.3333, 0.6667, 0.0714], ["N", 0.3333, 0.1667, 0.0714], ["N", 0.5, 0.5, 0.0714], ["N", 0.6667, 0.8333, 0.0714], ["N", 0.5, 0.0, 0.0714], ["N", 0.6667, 0.3333, 0.0714], ["N", 0.8333, 0.6667, 0.0714], ["N", 0.8333, 0.1667, 0.0714], ["Ga", 0.0, 0.5, 0.1145], ["Ga", 0.1667, 0.8333, 0.1145], ["Ga", 0.0, 0.0, 0.1145], ["Ga", 0.1667, 0.3333, 0.1145], ["Ga", 0.3333, 0.6667, 0.1145], ["Ga", 0.3333, 0.1667, 0.1145], ["Ga", 0.5, 0.5, 0.1145], ["Ga", 0.6667, 0.8333, 0.1145], ["Ga", 0.5, 0.0, 0.1145], ["Ga", 0.6667, 0.3333, 0.1145], ["Ga", 0.8333, 0.6667, 0.1145], ["Ga", 0.8333, 0.1667, 0.1145], ["N", 0.1667, 0.6667, 0.1286], ["N", 0.3333, 1.0, 0.1286], ["N", 0.1667, 0.1667, 0.1286], ["N", 0.3333, 0.5, 0.1286], ["N", 0.5, 0.8333, 0.1286], ["N", 0.5, 0.3333, 0.1286], ["N", 0.6667, 0.6667, 0.1286], ["N", 0.8333, 1.0, 0.1286], ["N", 0.6667, 0.1667, 0.1286], ["N", 0.8333, 0.5, 0.1286], ["N", 0.0, 0.8333, 0.1286], ["N", 1.0, 0.3333, 0.1286], ["Ga", 0.1667, 0.6667, 0.1718], ["Ga", 0.3333, 1.0, 0.1718], ["Ga", 0.1667, 0.1667, 0.1718], ["Ga", 0.3333, 0.5, 0.1718], ["Ga", 0.5, 0.8333, 0.1718], ["Ga", 0.5, 0.3333, 0.1718], ["Ga", 0.6667, 0.6667, 0.1718], ["Ga", 0.8333, 1.0, 0.1718], ["Ga", 0.6667, 0.1667, 0.1718], ["Ga", 0.8333, 0.5, 0.1718], ["Ga", 0.0, 0.8333, 0.1718], ["Ga", 1.0, 0.3333, 0.1718], ["N", 0.0, 0.5, 0.1859], ["N", 0.1667, 0.8333, 0.1859], ["N", 0.0, 0.0, 0.1859], ["N", 0.1667, 0.3333, 0.1859], ["N", 0.3333, 0.6667, 0.1859], ["N", 0.3333, 0.1667, 0.1859], ["N", 0.5, 0.5, 0.1859], ["N", 0.6667, 0.8333, 0.1859], ["N", 0.5, 0.0, 0.1859], ["N", 0.6667, 0.3333, 0.1859], ["N", 0.8333, 0.6667, 0.1859], ["N", 0.8333, 0.1667, 0.1859], ["Ga", 0.0, 0.5, 0.229], ["Ga", 0.1667, 0.8333, 0.229], ["Ga", 0.0, 0.0, 0.229], ["Ga", 0.1667, 0.3333, 0.229], ["Ga", 0.3333, 0.6667, 0.229], ["Ga", 0.3333, 0.1667, 0.229], ["Ga", 0.5, 0.5, 0.229], ["Ga", 0.6667, 0.8333, 0.229], ["Ga", 0.5, 0.0, 0.229], ["Ga", 0.6667, 0.3333, 0.229], ["Ga", 0.8333, 0.6667, 0.229], ["Ga", 0.8333, 0.1667, 0.229], ["N", 0.1667, 0.6667, 0.2431], ["N", 0.3333, 1.0, 0.2431], ["N", 0.1667, 0.1667, 0.2431], ["N", 0.3333, 0.5, 0.2431], ["N", 0.5, 0.8333, 0.2431], ["N", 0.5, 0.3333, 0.2431], ["N", 0.6667, 0.6667, 0.2431], ["N", 0.8333, 1.0, 0.2431], ["N", 0.6667, 0.1667, 0.2431], ["N", 0.8333, 0.5, 0.2431], ["N", 0.0, 0.8333, 0.2431], ["N", 1.0, 0.3333, 0.2431], ["H", 0.3333, 1.0, 0.2656], ["H", 0.1667, 0.1667, 0.2656], ["H", 0.3333, 0.5, 0.2656], ["H", 0.5, 0.8333, 0.2656], ["H", 0.6667, 0.6667, 0.2656], ["H", 0.6667, 0.1667, 0.2656], ["H", 0.8333, 0.5, 0.2656], ["H", 0.0, 0.8333, 0.2656], ["H", 1.0, 0.3333, 0.2656], ["Zr", 0.6084, 0.3198, 0.7393], ["Zr", 0.8393, 0.7393, 0.7544], ["Zr", 0.3094, 0.6595, 0.8013], ["O", 0.3174, 0.1304, 0.9616], ["O", 0.8695, 0.2059, 0.835], ["Zr", 0.802, 0.0725, 0.7512], ["Zr", 0.2762, 0.2024, 0.8851], ["O", 0.9291, 0.2821, 0.8985], ["Zr", 0.0119, 0.8513, 0.6859], ["O", 0.8355, 0.694, 0.844], ["O", 0.4315, 0.3518, 0.7428], ["O", 0.4137, 0.8314, 0.8299], ["O", 0.7121, 0.4879, 0.8797], ["N", 0.1111, 0.5865, 0.786], ["Zr", 0.754, 0.2598, 0.8078], ["O", 0.0739, 0.0333, 0.9092], ["O", 0.9199, 0.9692, 0.8174], ["O", 0.3287, 0.8397, 0.7101], ["O", 0.6713, 0.0093, 0.7922], ["O", 0.7767, 0.3341, 0.7171], ["O", 0.1343, 0.7986, 0.9605], ["Zr", 0.1823, 0.8013, 0.7463], ["O", 0.1316, 0.0557, 0.855], ["O", 0.2968, 0.4718, 0.7825], ["O", 0.8703, 0.1778, 0.6567], ["O", 0.8051, 0.9019, 0.7629], ["O", 0.7781, 0.4516, 0.8144], ["O", 0.4981, 0.5327, 0.9594], ["O", 0.4975, 0.8865, 0.8899], ["O", 0.8319, 0.7737, 0.7108], ["O", 0.2264, 0.5746, 0.9017], ["Zr", 0.4097, 0.3233, 0.6889], ["Zr", 0.6427, 0.6629, 0.6858], ["O", 0.3657, 0.8369, 0.7711], ["Zr", 0.0467, 0.2181, 0.6827], ["O", 0.9954, 0.5135, 0.8524], ["Zr", 0.0105, 0.859, 0.9362], ["Zr", 0.9859, 0.624, 0.8119], ["O", 0.167, 0.3248, 0.9581], ["Zr", 0.3279, 0.3821, 0.8217], ["O", 0.71, 0.6779, 0.7904], ["Zr", 0.4811, 0.7143, 0.8674], ["O", 0.0009, 0.5257, 0.6594], ["O", 0.1915, 0.3343, 0.6548], ["O", 0.3595, 0.08, 0.8978], ["Y", 0.2292, 0.1463, 0.7496], ["N", 0.534, 0.6494, 0.7239], ["Y", 0.6328, 0.9741, 0.9328], ["O", 0.3026, 0.6368, 0.957], ["O", 0.4949, 0.0148, 0.9592], ["O", 0.6169, 0.9832, 0.7273], ["Y", 0.9037, 0.9191, 0.87], ["O", 0.2061, 0.1858, 0.8015], ["O", 0.0178, 0.6568, 0.7118], ["Y", 0.3059, 0.8985, 0.8698], ["Y", 0.1003, 0.4134, 0.7516], ["Y", 0.7142, 0.0939, 0.87], ["N", 0.4668, 0.1771, 0.7097], ["Zr", 0.0037, 0.1712, 0.8069], ["O", 0.2981, 0.5607, 0.843], ["Zr", 0.3282, 0.4711, 0.9294], ["O", 0.7126, 0.3279, 0.6581], ["O", 0.0871, 0.4089, 0.7032], ["N", 0.182, 0.3134, 0.9004], ["O", 0.4309, 0.3385, 0.9179], ["O", 0.2146, 0.2359, 0.7073], ["Y", 0.6997, 0.1407, 0.6866], ["Zr", 0.6888, 0.839, 0.8071], ["Zr", 0.9402, 0.6395, 0.8772], ["O", 0.3429, 0.1661, 0.6586], ["O", 0.0103, 0.7768, 0.7782], ["Zr", 0.1352, 0.6391, 0.9346], ["O", 0.8335, 0.6961, 0.9585], ["Zr", 0.1452, 0.9671, 0.8164], ["N", 0.1521, 0.9426, 0.7194], ["O", 0.5036, 0.0112, 0.6598], ["O", 0.9397, 0.5246, 0.9128], ["Zr", 0.6493, 0.5131, 0.8386], ["O", 0.8687, 0.7561, 0.903], ["N", 0.6634, 0.3522, 0.9538], ["O", 0.9985, 0.4802, 0.9616], ["O", 0.6328, 0.4615, 0.6988], ["O", 0.419, 0.3502, 0.8563], ["N", 0.8353, 0.1646, 0.9557], ["O", 0.9838, 0.0006, 0.9607], ["O", 0.8175, 0.0095, 0.9037], ["Zr", 0.8265, 0.4886, 0.6854], ["O", 0.2671, 0.9913, 0.7769], ["Zr", 0.521, 0.5415, 0.7648], ["O", 0.495, 0.4954, 0.6592], ["Zr", 0.4638, 0.7843, 0.7355], ["O", 0.5078, 0.6208, 0.9024], ["O", 0.1663, 0.8461, 0.66], ["Zr", 0.8237, 0.3285, 0.9336], ["O", 0.689, 0.8858, 0.852], ["O", 0.7104, 0.5295, 0.7519], ["O", 0.834, 0.6618, 0.6608], ["O", 0.8946, 0.263, 0.7774], ["O", 0.6497, 0.1612, 0.9116], ["Y", 0.6574, 0.5436, 0.9253], ["Zr", 0.096, 0.414, 0.872], ["O", 0.8794, 0.1404, 0.7123], ["Zr", 0.4736, 0.1792, 0.9351], ["O", 0.1268, 0.3042, 0.8389], ["Zr", 0.1718, 0.6112, 0.6893], ["O", 0.3402, 0.0359, 0.8314], ["O", 0.5917, 0.1962, 0.7761], ["O", 0.1244, 0.7798, 0.9034], ["O", 0.0128, 0.0102, 0.6623], ["O", 0.0417, 0.1729, 0.7613], ["O", 0.5564, 0.6368, 0.8355], ["O", 0.6619, 0.8129, 0.66], ["N", 0.1019, 0.7867, 0.8399], ["O", 0.2485, 0.6256, 0.7343], ["Zr", 0.4557, 0.0104, 0.8003], ["O", 0.601, 0.1367, 0.8348], ["Zr", 0.3477, 0.0056, 0.6853], ["Zr", 0.0061, 0.1651, 0.9279], ["O", 0.5056, 0.7215, 0.7794], ["O", 0.3116, 0.6572, 0.6595], ["O", 0.5062, 0.4161, 0.8014]]}, "definitions": "The barrier for holes is the channel's valence edge less the insulator's, and that for electrons is the insulator's conduction edge less the channel's. By our own rule, the glass's valence edge passes over one filled level for every 20 anions, which in oxides usually puts it 0.2 to 0.7 eV under the highest, and with nitrogen can put it further. Its conduction edge passes over up to as many empty levels that are spread over fewer than ten atoms.", "run_times": ["r²SCAN and HSE06 on the channel's crystal (4 atoms): 11 s on 16 vCPUs (Intel Xeon).", "melt, quench and vibrations of the glass with PET-MAD, 6 runs (98 atoms): 2,125 to 4,148 s each on 4 vCPUs (AMD EPYC).", "r²SCAN relaxation of the glass in the DFT code, 6 runs (98 atoms): 139 to 574 s each on 16 vCPUs (Intel Xeon).", "levels of the glass in the DFT code, once with HSE06 and twice with dielectric-dependent PBE0, 6 runs (98 atoms): 274 to 1,052 s each on 16 vCPUs (Intel Xeon).", "melt and quench of the insulator on the channel with PET-MAD, 10 runs (289 atoms): 1,428 to 4,522 s each on 16 vCPUs (AMD EPYC).", "r²SCAN relaxation of the stack in the DFT code, 10 runs (379 atoms): 509 to 1,255 s each on 16 vCPUs (Intel Xeon)."]}